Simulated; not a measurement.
{"formula": "Li3Mg2NpO6", "space_group": "C2/m", "property": "magnetic ground state among collinear orders", "method": {"name": "r²SCAN", "program": "dft", "known_error": "On compounds of Ce, Yb and the actinides in our tests, it told rightly whether a magnet has a net moment or is an antiferromagnet in 29 of 41, and gave moments to 30 of 43 that have no magnetic order."}, "notes": ["The moments are spins alone, and a site's is that within a sphere whose radius is about 0.4 of its atom's shortest bond.", "A label such as O1 counts that element's sites, in the structure's order.", "The values with spin–orbit coupling rest on a further run, with no atom moved and the spins started along c. All the others leave it out. A small change in an actinide's spin doesn't show that the coupling matters little.", "A partly filled 5f shell has several states in r²SCAN, and a calculation can end in one that is up to 0.1 eV per atom above the lowest, with another gap and another ranking of the magnetic orders.", "The moments on neptunium are the spins alone, without the orbital moment, which opposes the spin and is usually as large or larger. The real moments on neptunium, and their order, may be quite different, or they may vanish.", "r²SCAN puts the filled 5f levels of neptunium too high and the empty ones too low, so the real gap may be much wider than r²SCAN's, as it was by 1.5 to 2 eV in our tests of three dioxides."], "caution": "Some of these results are doubtful; see the notes after them.", "structure": {"cell": {"a": 5.293, "b": 9.464, "c": 5.139, "beta": 106.81}, "sites": [["Li", "2a", 0, 0, 0], ["Li", "4g", 0, 0.3008, 0], ["Mg", "4h", 0, 0.1699, 0.5], ["Np", "2d", 0, 0.5, 0.5], ["O", "4i", 0.2304, 0, 0.7206], ["O", "8j", 0.2415, 0.3308, 0.7365]], "relaxed_in": "r²SCAN", "starting_structure": "a calculated one from the Alexandria database"}, "values": {"magnetic_order": "ferromagnetic", "kind_of_order_is_decided_in_this_method": false, "net_moment_μB_per_formula_unit": 2.0, "magnetisation_T": 0.19, "site_moments_μB": {"Np": 1.77, "O1": -0.07}, "with_spin_orbit": {"sizes_of_spin_moments_μB": {"Np": 1.65}, "net_spin_moment_μB_per_formula_unit": 1.89}, "without_it_on_the_same_k_points": {"sizes_of_spin_moments_μB": {"Np": 1.77}, "net_spin_moment_μB_per_formula_unit": 2.0}, "list_of_orders": [{"order": "parallel spins", "energy_meV_per_magnetic_atom": 0}, {"order": "spins opposed in none of the Np–Np pairs at 5.14 Å, none at 5.29 Å and all at 5.42 Å", "energy_meV_per_magnetic_atom": 0.3}, {"order": "spins opposed in all of the Np–Np pairs at 5.14 Å, none at 5.29 Å and all at 5.42 Å", "energy_meV_per_magnetic_atom": 0.3}, {"order": "spins opposed in all of the Np–Np pairs at 5.14 Å, none at 5.29 Å and none at 5.42 Å", "energy_meV_per_magnetic_atom": 0.4}]}, "ground_state": {"method": "r²SCAN", "program": "dft", "energy_above_hull_meV_per_atom": 67}, "notes_on_the_results": {"notes": ["By their coarse meshes of k-points, the list's energies can be several meV off.", "The lowest orders that were compared lie within 1 meV per magnetic atom of each other, so in this method the crystal would order only below about 10 K, if at all, unless other pairs of spins couple more strongly.", "The magnetic order is undecided, since the lowest states are too close to rank with confidence. One of them has opposed spins and no net moment, and the values are for another.", "This is the lowest state found from seven collinear starts. The list's distances and energies, per Np, are from rougher runs with fewer k-points, on the structure relaxed from parallel spins. With the full k-points, and relaxed only where that promised a gain, the best other state lies 0.3 meV per Np higher. The gap depends on the order: in r²SCAN and on the same k-points, another state, with opposed spins and no net moment, has a gap that is 0.06 eV wider. The list leaves out further states, from +0.9 up."]}}